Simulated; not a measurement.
{"formula": "Zr3NiIrAuAl3", "space_group": "P-6", "property": "Bader charges", "method": {"name": "r²SCAN, with Bader's analysis of the density", "program": "our DFT code", "known_error": "In our tests on over 100 crystals, our DFT code's and VASP's mean charges of an element differed by 0.01 e in the median, and by about 0.3 e at most, in perchlorates, where our DFT code's match a calculation with all the electrons."}, "notes": ["A Bader charge is not an oxidation state: in a salt it's usually smaller, and in an alloy it also counts how the atoms share the space.", "Our own script averages the atoms' charges, and gives any maximum of the density on a bond between two like atoms of a non-metal or metalloid to those atoms.", "Electrons between the atoms, as in an electride, count as an atom's unless the density has a maximum there.", "The values leave out spin–orbit coupling."], "structure": {"cell": {"a": 7.108, "c": 3.555}, "sites": [["Zr", "3j", 0.0158, 0.405, 0], ["Ni", "1a", 0, 0, 0], ["Ir", "1d", "1/3", "2/3", 0.5], ["Au", "1f", "2/3", "1/3", 0.5], ["Al", "3k", 0.2436, 0.241, 0.5]], "relaxed_in": "r²SCAN", "starting_structure": "a calculated one from the Open Quantum Materials Database"}, "values": {"mean_charges_e": {"Zr": 1.64, "Ni": -3.03, "Ir": -3.09, "Au": -2.51, "Al": 1.24}, "mean_basin_volumes_Å3": {"Zr": 13.9, "Ni": 25.1, "Ir": 29.2, "Au": 29.0, "Al": 10.2}}, "ground_state": {"method": "r²SCAN", "program": "our DFT code", "energy_above_hull_meV_per_atom": 3, "magnetic_order": "none"}, "run_times": {"this_property": ["Our DFT code, r²SCAN single point with Bader charges (9 atoms, 686 k-points): 43 s on 4 vCPUs (AMD EPYC)."]}}